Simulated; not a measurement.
{"material": "amorphous Al₈₅Si₁₅ oxide", "family": "optical oxide films and glasses", "design": {"base": "Al", "second": "Si", "second_percent": 15, "third": null, "third_percent": 0, "fourth": null, "fourth_percent": 0}, "nominal_atomic_percent": {"Al": 33.01, "O": 61.17, "Si": 5.83}, "method": "One cell of this glass, which learned potentials quenched from the melt and DFT then relaxed. One cell's values scatter about the glass's. Springs kept the hot anions from pairing. So fast a quench leaves more disorder than a real glass has, and the composition may really crystallise or unmix. VASP then calculated the cells in r²SCAN+rVV10 at one k-point, without spin. A cell counts as relaxed if no force is over 0.15 eV/Å. A learned potential proposes how the ions follow a strain or a field, and directions in which it slides are pinned. That can leave one cell's modulus a fifth too high. The moduli are Voigt's averages, an upper bound. Neighbours are counted within 1.32 times the cation's usual distance to its three nearest anions, and their means are over the cations. The mean bond length averages each kind of bond's median. The formation energy is from the elements' crystals and molecules, whose runs had their own cutoff and k-meshes, with no correction. The electrons' responses are plain r²SCAN's. The spectrum is of independent electrons on a finer mesh, with the empty bands raised by HSE06's shift. Tauc's line is fitted where α is 30,000 to 200,000 per cm, and no gap is given where it ends well below the cells' lowest transitions. The index is at 633 nm, from ε∞ in a finite field, with that spectrum's dispersion.", "check_against_measurements": {"summary": "Against measurements on dense films and bulk glasses of oxides and oxynitrides, this method's mean error, and its root-mean-square error in a change, were: density 1% low and 5% (45 cases); Young's modulus 18% low and 21% (29 cases); index 1% high and 3% (34 cases); dielectric constant κ 3% low and 37% (76 cases); Tauc gap 13% low and 23% (31 cases, and 1 with no value). Over amorphous materials of all sorts, they were 1% high and 2% for 50 bond lengths, and 1% high and 13% for 53 coordination numbers. No formation energy or thermal conductivity was compared.", "properties": {"density": {"bar": "met", "least_change_taken_as_resolved": "12%"}, "Young's modulus": {"bar": "missed, with an error in a change of 21% (23% among films), against a bar of 11% and 64% for predicting no change", "least_change_taken_as_resolved": "26%"}, "refractive index": {"bar": "missed, with an error in a change of 4.1% among films, against a bar of 3.5% and 19% for predicting no change", "least_change_taken_as_resolved": "7%"}, "dielectric constant κ": {"bar": "missed, with an error in a change of 37% (45% among films), against a bar of 15% and 90% for predicting no change", "least_change_taken_as_resolved": "57%"}, "Tauc gap": {"bar": "missed, with an error in a change of 23%, against a bar of 9% and 39% for predicting no change", "least_change_taken_as_resolved": "26%"}, "mean bond length": {"bar": "missed, with an error in a change of 2.7% among films, against a bar of 2% and 22% for predicting no change", "least_change_taken_as_resolved": "4%"}, "mean coordination number": {"bar": "missed, with an error in a change of 13% (15% among films), against a bar of 10% and 69% for predicting no change", "least_change_taken_as_resolved": "17%"}}}, "atoms_in_the_cell": {"Al": 34, "O": 63, "Si": 6}, "density_g_per_cm3": 3.096, "youngs_modulus_gpa": 131.602, "mean_coordination": 4.55, "mean_bond_length_angstrom": 1.784, "formation_energy_ev_per_atom": -3.171, "static_dielectric_constant": 9.016, "refractive_index": 1.661, "tauc_gap_ev": 5.443, "bulk_modulus_gpa": 95.608, "shear_modulus_gpa": 51.788, "electronic_dielectric_constant": 2.719, "hse06_gap_between_levels_at_gamma_ev": 5.481, "failures": [], "structure_from_the_learned_potential": {"cubic_cell_side_angstrom": 10.4, "positions_angstrom": {"Al": [[4.949, 1.58, 0.829], [9.867, 1.756, 0.358], [7.609, 3.625, 1.476], [8.081, 3.383, 8.771], [6.652, 2.263, 3.854], [3.624, 3.593, 3.502], [9.148, 2.748, 5.808], [9.784, 10.097, 7.987], [9.593, 5.343, 0.322], [4.176, 0.519, 6.074], [0.615, 2.605, 8.474], [5.342, 8.457, 0.928], [0.938, 2.892, 4.032], [2.899, 9.466, 3.448], [1.758, 3.99, 0.913], [8.498, 8.45, 0.175], [2.931, 3.017, 6.605], [7.149, 0.336, 1.876], [8.452, 7.934, 4.651], [4.343, 5.747, 7.703], [5.885, 3.609, 6.159], [2.044, 6.281, 4.24], [9.093, 7.106, 7.936], [0.694, 7.074, 1.483], [3.494, 6.549, 10.153], [10.054, 10.039, 2.589], [5.833, 9.471, 4.257], [4.884, 4.292, 0.579], [4.385, 6.871, 2.962], [6.769, 7.298, 6.657], [9.614, 5.164, 3.346], [4.837, 8.621, 8.115], [6.799, 6.042, 9.812], [5.436, 2.168, 8.558]], "O": [[2.89, 7.734, 3.666], [0.867, 5.466, 0.682], [8.507, 0.152, 6.88], [2.511, 1.086, 5.785], [4.138, 10.03, 4.522], [8.352, 2.621, 0.003], [3.311, 5.351, 3.427], [3.211, 4.726, 0.268], [0.1, 6.116, 8.16], [10.155, 1.304, 2.032], [4.481, 2.056, 7.023], [6.725, 8.154, 5.044], [6.567, 3.457, 7.859], [0.661, 8.976, 1.559], [2.094, 1.699, 8.107], [5.531, 2.883, 10.138], [1.729, 3.317, 2.534], [4.03, 1.136, 9.691], [6.886, 7.725, 0.203], [1.913, 9.951, 9.684], [5.731, 5.978, 3.463], [2.74, 6.21, 8.361], [0.091, 1.646, 5.154], [1.648, 6.129, 5.922], [5.934, 0.166, 5.986], [3.705, 9.942, 7.621], [9.956, 3.921, 4.556], [6.82, 2.092, 1.969], [9.199, 4.436, 1.787], [5.717, 10.341, 0.948], [6.526, 4.92, 0.898], [4.338, 8.306, 9.731], [4.298, 2.943, 1.896], [6.824, 0.399, 3.611], [4.469, 6.814, 1.224], [8.529, 9.887, 1.199], [2.424, 3.34, 4.896], [5.117, 2.985, 4.494], [6.731, 5.233, 5.748], [0.711, 3.014, 10.228], [8.391, 4.972, 9.559], [9.427, 3.044, 7.571], [0.639, 9.892, 6.759], [1.293, 10.09, 3.993], [5.084, 5.656, 9.323], [2.123, 7.564, 0.446], [9.272, 8.637, 8.932], [8.349, 6.266, 3.899], [4.23, 4.384, 6.683], [7.371, 3.962, 3.384], [9.423, 7.066, 0.785], [6.607, 0.907, 8.513], [6.546, 8.906, 7.737], [8.727, 7.51, 6.308], [0.581, 6.321, 3.172], [9.212, 9.093, 3.722], [4.939, 7.222, 7.005], [1.568, 3.975, 7.509], [5.337, 8.519, 2.774], [3.078, 9.862, 1.721], [10.107, 1.012, 9.129], [7.401, 6.584, 8.184], [7.451, 2.54, 5.475]], "Si": [[6.964, 0.012, 7.242], [2.899, 0.467, 8.778], [6.959, 5.359, 4.14], [1.457, 5.651, 7.448], [2.063, 9.177, 0.687], [1.101, 0.35, 5.497]]}}, "structure_relaxed_by_dft": {"cubic_cell_side_angstrom": 10.395, "positions_angstrom": {"Al": [[4.899, 1.559, 0.817], [9.86, 1.756, 0.347], [7.616, 3.627, 1.473], [8.089, 3.401, 8.764], [6.654, 2.267, 3.851], [3.622, 3.591, 3.507], [9.147, 2.753, 5.804], [9.785, 10.085, 7.984], [9.597, 5.347, 0.325], [4.178, 0.517, 6.066], [0.617, 2.608, 8.466], [5.343, 8.449, 0.924], [0.952, 2.909, 4.052], [2.896, 9.47, 3.431], [1.756, 3.979, 0.921], [8.495, 8.445, 0.177], [2.936, 3.005, 6.61], [7.146, 0.346, 1.873], [8.453, 7.941, 4.659], [4.347, 5.737, 7.702], [5.891, 3.609, 6.157], [2.04, 6.284, 4.236], [9.078, 7.088, 7.939], [0.699, 7.069, 1.49], [3.492, 6.537, 10.149], [10.055, 10.037, 2.591], [5.831, 9.471, 4.256], [4.879, 4.28, 0.584], [4.376, 6.869, 2.956], [6.762, 7.274, 6.642], [9.599, 5.166, 3.351], [4.833, 8.612, 8.107], [6.791, 6.039, 9.812], [5.443, 2.164, 8.55]], "O": [[2.882, 7.738, 3.653], [0.872, 5.46, 0.698], [8.508, 0.144, 6.874], [2.516, 1.088, 5.779], [4.133, 10.031, 4.511], [8.354, 2.635, 10.385], [3.304, 5.352, 3.418], [3.208, 4.715, 0.272], [0.1, 6.115, 8.156], [10.137, 1.299, 2.017], [4.485, 2.045, 7.026], [6.722, 8.154, 5.04], [6.571, 3.453, 7.86], [0.661, 8.969, 1.562], [2.089, 1.699, 8.091], [5.505, 2.867, 10.135], [1.737, 3.296, 2.54], [4.011, 1.114, 9.68], [6.884, 7.717, 0.208], [1.896, 9.925, 9.656], [5.716, 5.985, 3.479], [2.745, 6.203, 8.365], [0.099, 1.658, 5.165], [1.664, 6.133, 5.922], [5.932, 0.161, 5.976], [3.704, 9.93, 7.604], [9.953, 3.929, 4.565], [6.854, 2.1, 1.978], [9.192, 4.445, 1.789], [5.709, 10.342, 0.951], [6.522, 4.907, 0.891], [4.334, 8.306, 9.727], [4.295, 2.922, 1.908], [6.81, 0.404, 3.607], [4.47, 6.806, 1.22], [8.515, 9.868, 1.21], [2.435, 3.349, 4.907], [5.118, 2.993, 4.496], [6.728, 5.25, 5.756], [0.713, 3.012, 10.222], [8.397, 4.986, 9.555], [9.43, 3.054, 7.565], [0.646, 9.881, 6.753], [1.294, 10.103, 3.976], [5.076, 5.65, 9.322], [2.126, 7.554, 0.45], [9.259, 8.628, 8.927], [8.344, 6.279, 3.897], [4.236, 4.373, 6.69], [7.372, 3.977, 3.388], [9.427, 7.068, 0.783], [6.596, 0.89, 8.507], [6.541, 8.889, 7.722], [8.721, 7.489, 6.308], [0.576, 6.319, 3.177], [9.218, 9.108, 3.743], [4.93, 7.212, 6.998], [1.574, 3.974, 7.51], [5.322, 8.52, 2.77], [3.064, 9.882, 1.706], [10.104, 1.013, 9.118], [7.382, 6.574, 8.179], [7.447, 2.55, 5.475]], "Si": [[6.964, 0.001, 7.232], [2.885, 0.453, 8.756], [6.955, 5.372, 4.14], [1.461, 5.65, 7.447], [2.057, 9.171, 0.676], [1.103, 0.351, 5.49]]}}, "run_times": ["melt and quench on the learned potential PET-MAD-S 1.6 (with VASP's single points, to correct its pressure), 6 runs (103 atoms): 5,962 to 10,092 s each on 4 vCPUs (AMD EPYC).", "r²SCAN+rVV10 relaxation in VASP, 6 runs (103 atoms): 171 to 419 s each on 16 vCPUs (AMD EPYC, Intel Xeon).", "r²SCAN response to a field in VASP, 4 runs (103 atoms): 480 to 955 s each on 16 vCPUs (AMD EPYC, Intel Xeon).", "r²SCAN+rVV10 force constants in VASP, 4 runs (103 atoms): 347 to 549 s each on 16 vCPUs (AMD EPYC, Intel Xeon).", "r²SCAN+rVV10 elastic constants in VASP, 6 runs (103 atoms): 392 to 1,316 s each on 16 vCPUs (AMD EPYC, Intel Xeon).", "HSE06 levels in VASP, 4 runs (103 atoms): 122 to 162 s each on 16 vCPUs (AMD EPYC).", "r²SCAN optical spectrum in VASP, 4 runs (103 atoms): 324 to 631 s each on 16 vCPUs (AMD EPYC).", "r²SCAN response to a field in VASP (again, by damped steps, as the Born charges had missed their sum rule) (103 atoms): 1,265 s on 16 vCPUs (AMD EPYC)."]}